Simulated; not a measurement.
{"formula": "La5Ru2Ge", "space_group": "I4/mcm", "property": "Bader charges", "method": {"name": "r²SCAN, with Bader's analysis of the density", "program": "our DFT code", "known_error": "In our tests on over 100 crystals, our DFT code's and VASP's mean charges of an element differed by 0.01 e in the median, and by about 0.3 e at most, in perchlorates, where our DFT code's match a calculation with all the electrons."}, "notes": ["A Bader charge is not an oxidation state: in a salt it's usually smaller, and in an alloy it also counts how the atoms share the space.", "Our own script averages the atoms' charges, and gives any maximum of the density on a bond between two like atoms of a non-metal or metalloid to those atoms.", "Electrons between the atoms, as in an electride, count as an atom's unless the density has a maximum there."], "values": {"mean_charges_e": {"La": 1.04, "Ru": -1.67, "Ge": -1.88}, "mean_basin_volumes_Å3": {"La": 25.2, "Ru": 27.3, "Ge": 35.1}}, "structure": {"cell": {"a": 7.936, "c": 13.715}, "sites": [["La", "4c", 0, 0, 0], ["La", "16l", 0.1648, 0.6648, 0.1375], ["Ru", "8h", 0.3576, 0.8576, 0], ["Ge", "4a", 0, 0, 0.25]], "relaxed_in": "r²SCAN", "starting_structure": "a calculated one from the Alexandria database"}, "ground_state": {"method": "r²SCAN", "program": "our DFT code", "energy_above_hull_meV_per_atom": 40, "magnetic_order": "none"}, "run_times": {"this_property": ["Our DFT code, r²SCAN single point with Bader charges (16 atoms, 200 k-points): 70 s on 4 vCPUs (AMD EPYC)."]}}